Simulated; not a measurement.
{"title": "Au dissolved in Re", "series": ["Au in elemental metals, on the host's site", "Guests in Re, on the host's site"], "method": "Plane-wave PAW DFT in our DFT code, in a neutral periodic cell of the ideal crystal, of fixed size, at 0 K, with no zero-point energy or spin–orbit coupling. The learned potential PET-OMat-S 1.0 proposed starting structures, and gives none of the values. r²SCAN relaxed them with quicker settings: a 2×2×2 k-mesh, a smearing of 0.2 eV, coarser grids, larger cores for a host's late metals, and plane waves that fade out around 390 eV. r²SCAN's energies are single points at those structures, on a 6×6×5 mesh (interpolated from a coarser one) with that cutoff at 450 eV and a search for lower electronic and magnetic states, and are extrapolated from a smearing of 0.1 eV to none. PBEsol, RPBE and optB86b-vdW gave single points on the coarse mesh, with spin only where r²SCAN has moments and with those structures stretched to each one's own lattice, and take r²SCAN's correction for the mesh.", "definitions": "A solution energy is that of putting one guest atom in the crystal, and is positive where that costs energy. The guest comes from face-centred cubic Au. A removed host atom joins the host. A relaxation volume is by how much the defect would swell the crystal at a fixed shape (which the bulk modulus also assumes), from the cell's pressure. The strain energy is roughly what that swelling would take off the solution energy, and hasn't been taken off. A route's highest saddle includes the making of any vacancy, and so is its activation energy in equilibrium, along its easiest direction. Routes and sites that aren't listed aren't compared, and may be lower.", "known_errors": "These solution energies haven't been checked against measurements. In metals, solutes' activation energies by vacancies were on average 6% off the measured ones, and their differences 74%. That misses our mark for the differences. In tests, a final mesh 1.6 times as dense moved 9 solution energies by 0.03 eV on average (0.9% of their size, and 0.06 eV at most). Cells of twice the size moved 15 solution energies by 0.05 eV on average (1.4% of their size, and 0.19 eV at most). VASP in our DFT code's place moved 9 solution energies by 0.01 eV on average (0.3% of their size, and 0.03 eV at most).", "host": {"name": "Re", "structure": "hexagonal close-packed", "space_group": "P6_3/mmc (194)", "r²SCAN lattice constants, Å": [2.759, 2.759, 4.46], "r²SCAN bulk modulus, GPa": 387, "supercell": "96 sites, at least 11.04 Å from their images"}, "sites": {"on the Re site": {"solution energy, eV": {"r²SCAN": 0.85, "PBEsol": 0.77, "RPBE": 0.94, "optB86b-vdW": 0.87}, "agreement": "r²SCAN, PBEsol, RPBE and optB86b-vdW put it from 0.77 to 0.94 eV, a spread of 20% of r²SCAN's value.", "in r²SCAN": {"guest's nearest atoms' distances, Å": {"Re": [2.76, 2.76, 2.76, 2.76, 2.76, 2.76, 2.77, 2.77, 2.78, 2.78, 2.78, 2.78]}, "guest's Bader charge, e": -0.78, "guest's Bader volume, Å³": 16.3, "guest's moment, μB": 0.0, "relaxation volume, Å³": 1.3, "those distances in the perfect crystal, Å": {"Re": [2.74, 2.74, 2.74, 2.74, 2.74, 2.74, 2.76, 2.76, 2.76, 2.76, 2.76, 2.76]}, "guest's distance from the site, Å": 0.0, "largest move of a host atom, Å": 0.08, "strain energy of the fixed cell, eV": 0.0, "atoms around the guest (x y z from it, Å)": "Re 0.01 1.60 -2.25; Re -1.39 -0.81 -2.25; Re -1.39 -0.81 2.25; Re 0.01 1.60 2.25; Re 1.39 -0.80 -2.25; Re 1.39 -0.80 2.25; Re -1.41 -2.39 0.00; Re 1.36 2.42 0.00; Re -2.77 -0.03 0.00; Re -1.36 2.42 0.00; Re 2.78 -0.03 0.00; Re 1.41 -2.39 0.00"}}}, "compared": {"each route's highest saddle over the guest on its lowest site, eV": {"by vacancies": {"r²SCAN": 4.91, "PBEsol": 5.15, "RPBE": 4.64, "optB86b-vdW": 4.92}}}, "run_times": ["r²SCAN relaxation of the perfect supercell, in our DFT code (96 atoms): 49 s on 16 vCPUs (AMD EPYC).", "r²SCAN single points at the full cutoff, on the fine mesh with a search for lower electronic states, and on the coarse mesh, in our DFT code, 2 runs (96 atoms): 520 to 1,953 s each on 16 vCPUs (AMD EPYC, Intel Xeon).", "single points in PBEsol, RPBE, optB86b-vdW, in our DFT code, 2 runs (96 atoms): 114 to 479 s each on 8 vCPUs (AMD EPYC, Intel Xeon).", "relaxations of a reference crystal or molecule in each functional, in our DFT code, 4 runs (1 to 2 atoms): 7 to 14 s each on 8 vCPUs (AMD EPYC, Intel Xeon).", "a search for single sites' forms with the learned potential PET-OMat-S 1.0, which only proposes structures (96 atoms): 70 s on 4 vCPUs (AMD EPYC).", "r²SCAN relaxations of one site, in our DFT code (96 atoms): 159 s on 8 vCPUs (Intel Xeon)."]}